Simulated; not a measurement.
{"formula": "CsK2LaBr6", "space_group": "R3", "property": "electric field gradients and quadrupole couplings", "method": {"name": "r²SCAN+rVV10", "program": "dft", "known_error": "In our tests on 74 crystals, 83 quadrupole couplings of various elements lay typically 10% from the measured ones, and within 25% four times in five, though small ones can be far off."}, "notes": ["The gradients are for atoms at rest. Vzz is the tensor's principal value of largest size. A coupling is the size of eQVzz/h, for the isotope's tabulated quadrupole moment Q (Stone, IAEA, INDC(NDS)-0833, 2021). A site's number counts its element's sites in the structure's order.", "The remaining notes are on the crystal's structure and ground state.", "The gap of a halide in r²SCAN+rVV10 is typically 25 to 35% too narrow, by our tests."], "values": {"sites": {"Cs": {"Vzz_1e21_V_per_m2": 4.63, "asymmetry": 0.0, "isotope": "133Cs", "quadrupole_coupling_size_MHz": 0.384, "highest_NQR_line_MHz": 0.082}, "K1": {"Vzz_1e21_V_per_m2": 0.62, "asymmetry": 0.0, "isotope": "39K", "quadrupole_coupling_size_MHz": 0.897, "highest_NQR_line_MHz": 0.449}, "K2": {"Vzz_1e21_V_per_m2": 0.24, "asymmetry": 0.0, "isotope": "39K", "quadrupole_coupling_size_MHz": 0.355, "highest_NQR_line_MHz": 0.177}, "La": {"Vzz_1e21_V_per_m2": -1.06, "asymmetry": 0.0, "isotope": "139La", "quadrupole_coupling_size_MHz": 5.26, "highest_NQR_line_MHz": 1.13}, "Br1": {"Vzz_1e21_V_per_m2": 5.86, "asymmetry": 0.68, "Vzz_axis": "towards a neighbouring La", "isotope": "79Br", "quadrupole_coupling_size_MHz": 43.7, "highest_NQR_line_MHz": 23.5}, "Br2": {"Vzz_1e21_V_per_m2": 5.26, "asymmetry": 0.43, "Vzz_axis": "towards a neighbouring La", "isotope": "79Br", "quadrupole_coupling_size_MHz": 39.3, "highest_NQR_line_MHz": 20.2}}}, "structure": {"cell": {"a": 8.214, "c": 21.288}, "sites": [["Cs", "3a", 0, 0, 0], ["K", "3a", 0, 0, 0.2069], ["K", "3a", 0, 0, 0.7278], ["La", "3a", 0, 0, 0.524], ["Br", "9b", 0.0396, 0.3473, 0.1187], ["Br", "9b", 0.0871, 0.7157, 0.2806]], "relaxed_in": "r²SCAN+rVV10", "starting_structure": "a calculated one from the Alexandria database"}, "ground_state": {"method": "r²SCAN+rVV10", "program": "dft", "energy_above_hull_meV_per_atom": 72, "magnetic_order": "none"}, "notes_on_the_results": {"notes": ["By Löwdin's projections, Br1's p orbital along the axis of Vzz holds 1.78 electrons, and the two across it 1.89 each on average; Br2's p orbital along the axis of Vzz holds 1.78 electrons, and the two across it 1.88 each on average. These counts move charge from anions to cations, so they compare only between sites with like neighbours, and to about 0.03 electron. In our tests an imbalance of under 0.2 electron followed the gradient poorly."]}, "run_times": {"this_property": ["r²SCAN+rVV10 single point with electric field gradients (10 atoms, 98 k-points): 45 s on 4 vCPUs (Intel Xeon).", "r²SCAN+rVV10 single point (10 atoms, 98 k-points): 37 s on 4 vCPUs (Intel Xeon).", "Together these used 5.5 vCPU-minutes."]}}